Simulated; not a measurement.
{"formula": "Y3IrPt2In2Sn", "space_group": "Amm2", "property": "relaxed structure and formation energy", "method": {"name": "r²SCAN", "program": "our DFT code", "known_error": "On alloys and other crystals with few anions or none in our tests, it missed measured formation enthalpies by 0.05 eV per atom and volumes by 1.5% on average. Its competing phases and elements may have used one too. Put on one zero, their energies agreed within 0.13 meV per atom in nine of ten, but about one magnetic run in fifty ended in another state."}, "notes": ["A learned potential took the relaxation's first steps, and DFT finished it. No distortion of lower symmetry was looked for, except any that an order of spins or orbitals brings, so the crystal may be unstable against one.", "The values with spin–orbit coupling rest on a further run, with no atom moved. All the others leave it out. In our tests on six compounds, our DFT code and VASP differed by 0.01 eV per atom on average in the coupling's effect on the formation energy.", "The hull is built from a list of measured and predicted phases of these elements, in the same method. Most of those were relaxed by a learned potential and then loosely by DFT, which in a few left the potential's cell as it was.", "In our tests the cohesive energies of 22 transition metals missed by 0.4 eV per atom on average, and a compound carries its elements' errors in proportion.", "The states at the Fermi level are averaged over about 0.1 eV.", "A label such as Y1 counts that element's sites, in the structure's order.", "Our list of phases has no other structure of this formula, so none was compared.", "r²SCAN puts grey tin, the reference for Sn, about 0.1 eV per atom too far below white tin, the metal (against the real difference in Mehl et al., arXiv:2010.07168). So a metal's formation energy can be about 0.1 eV too high for each Sn atom, as our fit to measured intermetallics also finds, with a wide scatter. That changes its energy above the hull only where elemental Sn is a competing phase."], "values": {"formation_energy_eV_per_atom": -1.054, "energy_above_hull_meV_per_atom": 1, "cohesive_energy_eV_per_atom": 5.38, "band_gap_eV": 0.0, "states_at_fermi_level_per_eV_per_atom": 0.69, "unenhanced_sommerfeld_coefficient_mJ_per_K2_per_mol_of_atoms": 1.63, "density_g_per_cm3": 10.27, "volume_Å3_per_atom": 21.52, "magnetic_order": "none", "formation_energy_with_spin_orbit_eV_per_atom": -1.044, "band_gap_with_spin_orbit_eV": 0.0, "states_at_fermi_level_with_spin_orbit_per_eV_per_atom": 0.61, "dimensions_of_bonding": 3, "is_polar": true, "nearest_neighbours_Å": {"Ir–Sn": 2.71, "Ir–In": 2.78, "Pt–Sn": 2.86, "Y–Pt": 3.0}, "neighbours": {"Y1": "4 Pt at 3.02 Å, 1 Ir at 3.11 Å, 2 Sn at 3.23 Å and 4 In at 3.31 Å", "Y2": "4 Pt (2 at 3.00 and 2 at 3.03 Å), 1 Ir at 3.06 Å, 4 In (2 at 3.21 and 2 at 3.31 Å) and 2 Sn at 3.32 Å", "Ir": "2 Sn at 2.71 Å, 4 In at 2.78 Å and 3 Y (2 at 3.06 and 1 at 3.11 Å)", "Pt": "1 Sn at 2.86 Å, 2 In at 2.87 Å and 6 Y (2 at 3.00, 2 at 3.02 and 2 at 3.03 Å)", "In": "2 Ir at 2.78 Å, 2 Pt at 2.87 Å and 6 Y (2 at 3.21 and 4 at 3.31 Å)", "Sn": "2 Ir at 2.71 Å, 2 Pt at 2.86 Å and 6 Y (2 at 3.23 and 4 at 3.32 Å)"}, "shortest_distances_of_other_pairs_Å": {"In–Sn": 3.39, "In–In": 3.41, "Y–Y": 3.87, "Ir–Ir": 3.87, "Pt–Pt": 3.87, "Sn–Sn": 3.87}, "lowest_mixture_of_other_formulas": [{"formula": "YPtIn", "space_group": "P-62m", "share_of_atoms": 0.444, "formation_energy_eV_per_atom": -1.126, "structure_is_from": "the Materials Project"}, {"formula": "Y3IrPt2Sn3", "space_group": "P-62m", "share_of_atoms": 0.333, "formation_energy_eV_per_atom": -1.127, "structure_is_from": "OQMD"}, {"formula": "YIrIn", "space_group": "P-62m", "share_of_atoms": 0.222, "formation_energy_eV_per_atom": -0.803, "structure_is_by_analogy": true}], "energy_above_that_mixture_meV_per_atom": 1}, "structure": {"cell": {"a": 3.865, "b": 13.209, "c": 7.585}, "sites": [["Y", "2a", 0, 0, 0], ["Y", "4d", 0, 0.2023, 0.3951], ["Ir", "2a", 0, 0, 0.5904], ["Pt", "4e", 0.5, 0.1661, 0.0991], ["In", "4e", 0.5, 0.1291, 0.7265], ["Sn", "2b", 0.5, 0, 0.3405]], "relaxed_in": "r²SCAN", "before_relaxation": {"source": "a calculated one from the Open Quantum Materials Database", "space_group": "Amm2", "cell": {"a": 3.859, "b": 13.304, "c": 7.645}, "sites": [["Y", "2a", 0, 0, 0], ["Y", "4d", 0, 0.2022, 0.395], ["Ir", "2a", 0, 0, 0.591], ["Pt", "4e", 0.5, 0.166, 0.0983], ["In", "4e", 0.5, 0.1295, 0.7266], ["Sn", "2b", 0.5, 0, 0.3396]]}}, "notes_on_the_results": {"notes": ["The formation energy is relative to hcp Y (ferromagnetic in r²SCAN, unlike the real metal; the moments lower that metal by about 40 meV per Y atom), fcc Ir, fcc Pt, tetragonal In and grey Sn.", "No lower state came from starting with parallel or opposed spins."]}, "run_times": {"relaxation_and_ground_state": ["The learned potential PET-MAD, first guess at the structure, which DFT may not use (9 atoms): 17 s on 4 vCPUs (AMD EPYC).", "Our DFT code, r²SCAN single point, 8 runs (9 atoms): from 17 s (192 k-points, light settings) to 47 s (480 k-points) on 4 vCPUs (AMD EPYC), summing to 3.9 min.", "Our DFT code, r²SCAN single point, 4 runs (spin-polarised, light settings): from 12 s (9 atoms, 168 k-points) to 24 s (18 atoms, 96 k-points) on 16 vCPUs (AMD EPYC), summing to 76 s.", "Our DFT code, r²SCAN relaxation (9 atoms, 180 k-points, 7 steps): 21 s on 16 vCPUs (AMD EPYC).", "Our DFT code, r²SCAN single point with band energies (9 atoms, 240 k-points, bands at 202 k-points): 18 s on 16 vCPUs (AMD EPYC).", "Our DFT code, r²SCAN single point with density of states (9 atoms, 128 k-points, 1,024-point k-mesh for the density of states): 14 s on 16 vCPUs (AMD EPYC).", "Our DFT code, r²SCAN+SOC single point with density of states (9 atoms, 128 k-points, 1,024-point k-mesh for the density of states): 67 s on 16 vCPUs (AMD EPYC).", "Together these used 69 vCPU-minutes."]}}